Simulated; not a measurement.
{"formula": "AlMoO4", "space_group": "Cmmm", "property": "Bader charges", "method": {"name": "r²SCAN+U (U = 2.7 eV on Mo), with Bader's analysis of the density", "program": "our DFT code", "known_error": "In our tests on over 100 crystals, our DFT code's and VASP's mean charges of an element differed by 0.01 e in the median, and by about 0.3 e at most, in perchlorates, where our DFT code's match a calculation with all the electrons."}, "notes": ["Sites are numbered by element in the order of the structure's list, and are given only where an element's atoms differ by 0.05 e or more.", "A Bader charge is not an oxidation state: in a salt it's usually smaller, and in an alloy it also counts how the atoms share the space.", "Our own script averages the atoms' charges, and gives any maximum of the density on a bond between two like atoms of a non-metal or metalloid to those atoms.", "The remaining notes are on the crystal's structure and ground state.", "The gap in r²SCAN+U may be too narrow, but a U on Mo or W can also open a gap in a crystal that is really a metal.", "r²SCAN+U can choose the wrong magnetic order, or give one to a crystal that really has none.", "A U can give moments to a compound with one d electron that really has none, as it does the metal SrVO₃, and VO₂, whose ions really pair."], "caution": "The crystal's structure or ground state is in some doubt; see the notes after the results.", "structure": {"cell": {"a": 6.29, "b": 6.439, "c": 2.964}, "sites": [["Al", "2a", 0, 0, 0], ["Mo", "2c", 0.5, 0, 0.5], ["O", "4h", 0.1978, 0, 0.5], ["O", "4i", 0, 0.2914, 0]], "relaxed_in": "r²SCAN+U (U = 2.7 eV on Mo)", "starting_structure": "a calculated one from the Alexandria database"}, "values": {"mean_charges_e": {"Al": 2.6, "Mo": 2.71, "O": -1.33}, "charges_of_unlike_sites_e": {"O1": -1.37, "O2": -1.28}, "mean_basin_volumes_Å3": {"Al": 3.3, "Mo": 9.1, "O": 11.9}}, "ground_state": {"method": "r²SCAN+U", "program": "our DFT code", "energy_above_hull_meV_per_atom": 23, "magnetic_order": "antiferromagnetic"}, "notes_on_the_results": {"notes": ["The remaining notes are on the crystal's structure and ground state.", "A U works against bonds between atoms of Mo or W, and favours moments in their place: in our tests with r²SCAN, it removed the pairs of MoO₂'s measured structure, and took the real La₂Mo₂O₇ from 9 to 67 meV per atom above the hull. Here such atoms have moments and lie near enough to bond, so those moments, the structure and any gap may be false, and the crystal may seem more stable than it is."]}, "run_times": {"this_property": ["Our DFT code, r²SCAN+U single point with Bader charges (12 atoms, 320 k-points, spin-polarised): 35 s on 4 vCPUs (AMD EPYC)."]}}